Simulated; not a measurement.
{"title": "HF splitting its H–F bond, from starts over AlF and O, on bare α-Al₂O₃(0001) (after 1 HF)", "sort": "a cation's further halogenation", "process": "chemical etching, by neutral molecules or atoms in a vacuum, with no ions, light or solvent", "equation": "*AlF + HF(g) → *AlF–F + H (on 1 O)", "notation": "A star marks an atom that is bound to the rest of the solid, a dot a dangling bond, and (g) one molecule or atom in the gas. A cation is written with every halogen that touches it, shared ones included, and without its other anions, so that isn't its valence.", "surface": "bare α-Al₂O₃(0001). The surface had already been through *Al + *O + HF(g) → *Al–F + *O–H. Each earlier step gave the lowest such product that a search found, whatever its barrier.", "molecules": ["HF, hydrogen fluoride"], "series": [{"series": "A molecule parts over two of the surface's atoms (the etchant: HF; the proton's relay: none; the earlier steps: 1 × HF on one cation; the atoms to which its halves are drawn: a cation and O)", "what_changes": "the surface and its site", "here": "bare α-Al₂O₃(0001); Al and O"}, {"series": "A molecule parts over two of the surface's atoms (the etchant: HF; the proton's relay: none; the surface: bare α-Al₂O₃(0001); the atoms to which its halves are drawn: Al and O; the earlier steps' gas: HF)", "what_changes": "the number of earlier steps on that atom", "here": "1"}, {"series": "A molecule parts over two of the surface's atoms (the etchant: HX; the proton's relay: none; the surface: bare α-Al₂O₃(0001); the earlier steps: 1 × HX on one Al; the atoms to which its halves are drawn: Al and O)", "what_changes": "the halogen X", "here": "F"}], "method": {"slab": "The slab was cut from the bulk crystal, with 4 Al–O₃–Al layers, of which the lowest is held. Its back is bare and relaxed. For this record DFT relaxed all but the 35 held atoms of the slab's 142 (Al₅₆HO₈₄F), in a periodic cell of 12.58 by 12.58 Å at 120° (1.37 nm²) that is 25 Å high.", "dft": "Plane-wave PAW DFT, with a cutoff of 570 eV (around which the plane waves fade out), the Γ point alone, Gaussian smearing of 0.01 eV and a dipole correction. Each gas is one molecule in a box, at the same cutoff. Structures were converged on r²SCAN+rVV10's own forces, to 0.03 eV/Å unless a doubt says otherwise, by our optimiser, in which a learned potential only chooses the next point. Each energy is then a single point with a search for lower electronic states, magnetic ones included. The values in HSE06-D3(BJ), rev-vdW-DF2, RPBE and ωB97M-V are such single points on r²SCAN+rVV10's structures, and not those methods' own minima or saddles. RPBE has no dispersion term, so can put a state that dispersion binds, as it does a large adsorbed molecule, far too high.", "search": "Paths were searched with the potential PET-MAD (PET-MAD-S 1.6, learned from r²SCAN without spin), with D3(BJ) added. From 6 choices of reacting atoms it relaxed 106 poses with the bonds half made, tried to climb from 16 of them to saddles, and drove the bonds from 10 other starts, and found 3 paths, repeats included. The choices were of these sorts: over two bonded atoms; over two atoms that aren't bonded. 3 of the lowest paths were then tried in DFT. The record gives one that runs downhill from the gas if there is one, and otherwise the lowest, preferring those without side reactions. Each saddle has a negative curvature in DFT, and was followed down on both sides. A lower path, or another reaction altogether, may exist. Any barrier between the gas and the path's start wasn't searched for in DFT. Beside those counts, a second search from 32 new starts, with another learned potential, offered DFT two further paths. The path that is given came from it.", "zero_point_terms": "They are harmonic, from the vibrations of 12 atoms at and around the reacting bonds, with all the others held.", "warnings": "The optimiser's points go through the program's interface for dynamics, which can warn of a trajectory's energy whenever the search jumps to an unrelated structure. A real change of electronic state at a given structure shows against its single point, and is then listed as a doubt."}, "known_errors": ["This sort of step hasn't been checked against measurements. Where 17 saddles from the same search were set against experiments, mostly for small molecules on silicon and metals, r²SCAN+rVV10's energy from the gas was off by 0.38 eV on average (70% of their mean size), and too low in 16.", "In a random 44 steps with a whole barrier, a harder search from another seed moved that by a mean 0.04 eV (3%), and lowered no highest saddle by over 0.05 eV, but in two it found only a barrier 0.3 or 0.5 eV (5 or 48%) higher. Of eight with a partial or stray path, it lowered one by 1.05 eV (75% of those barriers' mean). Of 11 with no barrier, it gave a saddle in one. ", "Energies are electronic ones, extrapolated to no smearing, with no zero-point, thermal or entropy terms and no spin–orbit coupling. They hold for this slab and coverage, and the slab's size wasn't varied for this case.", "A surface that earlier steps prepared may not be in its lowest form. "], "doubts": ["Some of these results are doubtful; see the notes after them."], "reacting_bonds": {"mechanism_searched": "The molecule's F goes to Al. Its H is drawn towards O, but may end elsewhere.", "site_and_mechanism": "over two atoms that aren't bonded", "bonds_to_form": ["Al134–F143"], "bonds_to_break": ["F143–H144"], "pairs_that_the_search_drew_together": ["O128–H144"]}, "outcome": "One saddle was found on the path.", "values": [{"quantity": "barrier", "definition": "The energy of the saddle less that of the adsorbed complex. The path itself starts 0.29 eV above the latter, and no barrier between those two was calculated.", "eV": {"r²SCAN+rVV10": 0.53, "HSE06-D3(BJ)": 0.57, "rev-vdW-DF2": 0.57, "RPBE": 0.68, "ωB97M-V": 0.62}, "agreement": "The slab's 4 methods with dispersion span 0.09 eV, or 17% of r²SCAN+rVV10's value.", "zero_point_term_to_add_eV": {"r²SCAN+rVV10": -0.04}}, {"quantity": "saddle's energy from the gas", "definition": "The energy of the saddle less that of the reactants apart. It's negative where the saddle lies below the gas's level.", "eV": {"r²SCAN+rVV10": -0.21, "HSE06-D3(BJ)": -0.07, "rev-vdW-DF2": -0.09, "RPBE": 0.3, "ωB97M-V": -0.04}, "agreement": "The slab's 4 methods with dispersion agree on the sign, and span 0.17 eV, or 81% of r²SCAN+rVV10's value. RPBE, without dispersion, has the opposite sign to r²SCAN+rVV10.", "zero_point_term_to_add_eV": {"r²SCAN+rVV10": 0.04}}, {"quantity": "reverse barrier", "definition": "The energy of the saddle less that of the path's end.", "eV": {"r²SCAN+rVV10": 0.24, "HSE06-D3(BJ)": 0.27, "rev-vdW-DF2": 0.19, "RPBE": 0.25, "ωB97M-V": 0.28}, "agreement": "The slab's 4 methods with dispersion span 0.09 eV, or 38% of r²SCAN+rVV10's value.", "zero_point_term_to_add_eV": {"r²SCAN+rVV10": -0.06}}, {"quantity": "adsorption energy", "definition": "The energy of the adsorbed complex less that of the reactants apart. It's negative where the gas binds, before it reacts. Only places near the reacting sites were searched.", "eV": {"r²SCAN+rVV10": -0.74, "HSE06-D3(BJ)": -0.64, "rev-vdW-DF2": -0.67, "RPBE": -0.38, "ωB97M-V": -0.66}, "agreement": "The slab's 4 methods with dispersion agree on the sign, and span 0.10 eV, or 14% of r²SCAN+rVV10's value. RPBE, without dispersion, has the same sign as r²SCAN+rVV10.", "zero_point_term_to_add_eV": {"r²SCAN+rVV10": 0.09}}, {"quantity": "reaction energy", "definition": "The energy of the path's end less that of the reactants apart. It's negative where the step releases energy. The product is the minimum in which this path ends, and may not be the lowest.", "eV": {"r²SCAN+rVV10": -0.44, "HSE06-D3(BJ)": -0.33, "rev-vdW-DF2": -0.28, "RPBE": 0.04, "ωB97M-V": -0.32}, "agreement": "The slab's 4 methods with dispersion agree on the sign, and span 0.16 eV, or 36% of r²SCAN+rVV10's value. RPBE, without dispersion, has the opposite sign to r²SCAN+rVV10.", "zero_point_term_to_add_eV": {"r²SCAN+rVV10": 0.1}}, {"quantity": "reaction energy to the lowest product found", "definition": "The energy of the same bond's splitting, to the lowest product of a separate search over sites and conformers, which a learned potential proposed and DFT relaxed. No path to that product was calculated. This case's series take this value. Its route or site: over two atoms that aren't bonded. In it O120 is bonded to H144, Al140, Al106 and Al99; Al134 is bonded to F141, O113, O132, F143 and O121; F143 is bonded to Al134; H144 is bonded to O120.", "eV": {"r²SCAN+rVV10": -0.86, "HSE06-D3(BJ)": -0.73, "rev-vdW-DF2": -0.69, "RPBE": -0.29, "ωB97M-V": -0.7}, "agreement": "The slab's 4 methods with dispersion agree on the sign, and span 0.17 eV, or 20% of r²SCAN+rVV10's value. RPBE, without dispersion, has the same sign as r²SCAN+rVV10."}], "rate_constants": {"about": "log₁₀ of rates in s⁻¹ over one saddle at one site, by harmonic transition-state theory. Each takes its method's energies, and r²SCAN+rVV10's quantum vibrations of the atoms that the zero-point terms cover, with those under 50 cm⁻¹ raised to that. The spread is that of the methods with dispersion. It isn't the whole error, since tunnelling, other paths, anharmonic motion and the other atoms' entropy are left out. None is given where a barrier is too low for the theory, or from a molecule that the method binds by under 3kT. They haven't been checked against measurements, and aren't rates of growth or etching.", "tables": [{"of": "From the gas over the saddle. It's for a free site and an ideal gas at 1 Torr, and holds while adsorbed molecules mostly desorb again. None is given where they would mostly fill the site.", "rates": [{"celsius": 250, "log10_per_second": {"r²SCAN+rVV10": 3.7, "HSE06-D3(BJ)": 2.4, "rev-vdW-DF2": 2.6, "RPBE": -1.1, "ωB97M-V": 2.1}, "spread_in_decades": 1.6}, {"celsius": 600, "log10_per_second": {"r²SCAN+rVV10": 2.9, "HSE06-D3(BJ)": 2.1, "rev-vdW-DF2": 2.3, "RPBE": 0.0, "ωB97M-V": 2.0}, "spread_in_decades": 0.9}]}, {"of": "From the adsorbed complex over the saddle. The molecule can desorb instead, so this doesn't rank gases by how readily they react.", "rates": [{"celsius": 25, "log10_per_second": {"r²SCAN+rVV10": 3.6, "HSE06-D3(BJ)": 2.9, "rev-vdW-DF2": 2.8, "RPBE": 1.1, "ωB97M-V": 2.1}, "spread_in_decades": 1.5}, {"celsius": 250, "log10_per_second": {"r²SCAN+rVV10": 7.0, "HSE06-D3(BJ)": 6.6, "rev-vdW-DF2": 6.6, "RPBE": 5.6, "ωB97M-V": 6.2}, "spread_in_decades": 0.8}, {"celsius": 600, "log10_per_second": {"r²SCAN+rVV10": 8.9, "HSE06-D3(BJ)": 8.6, "rev-vdW-DF2": 8.6, "RPBE": 8.0, "ωB97M-V": 8.3}, "spread_in_decades": 0.6}]}, {"of": "Backwards from the path's end over the saddle.", "rates": [{"celsius": 25, "log10_per_second": {"r²SCAN+rVV10": 9.2, "HSE06-D3(BJ)": 8.8, "rev-vdW-DF2": 10.0, "RPBE": 9.0, "ωB97M-V": 8.6}, "spread_in_decades": 1.4}, {"celsius": 250, "log10_per_second": {"r²SCAN+rVV10": 10.5, "HSE06-D3(BJ)": 10.3, "rev-vdW-DF2": 11.0, "RPBE": 10.4, "ωB97M-V": 10.2}, "spread_in_decades": 0.8}, {"celsius": 600, "log10_per_second": {"r²SCAN+rVV10": 11.2, "HSE06-D3(BJ)": 11.0, "rev-vdW-DF2": 11.5, "RPBE": 11.1, "ωB97M-V": 11.0}, "spread_in_decades": 0.5}]}]}, "states": {"about": "All of these are r²SCAN+rVV10's, unless a key names another method. An atom's number is its place in the cell, and a bonded neighbour is any atom within about 1.3 times the sum of the covalent radii, which at a saddle can be a mere contact. Energies count from the surface before the step, with any arriving gas far away. An imaginary wavenumber is from DFT's curvature along a direction that the optimiser's model gave, so its size is a lower limit. Stiff vibrations are the harmonic ones above 1300 cm⁻¹, of the atoms around the reacting bonds alone. A slab's gap and edges are those of the whole thin slab at its k-points, surface states and underside included, so they aren't the material's own. Where a molecule has no bound empty level, its LUMO is a state of its box. The dipole is the whole cell's, and is positive where its positive end is on top.", "in_order": [{"state": "the surface before the step", "is": "a minimum", "stiff_vibrations_per_cm": [3711], "bonded_neighbours_Å": {"O128": "Al137 1.69, Al109 1.80, Al100 1.89", "Al134": "F141 1.66, O132 1.72, O113 1.72, O121 1.88"}, "bader_charges_e": {"O128": -1.71, "Al134": 2.59}, "gap_eV": {"r²SCAN+rVV10": 5.2, "HSE06-D3(BJ)": 6.08}, "band_edges_from_the_vacuum_eV": {"r²SCAN+rVV10": {"highest_filled": -7.01, "lowest_empty": -1.81}, "HSE06-D3(BJ)": {"highest_filled": -7.81, "lowest_empty": -1.73}}, "dipole_e_Å": -0.43}, {"state": "the arriving gas", "is": "a molecule of HF", "lengths_Å": {"F143–H144": 0.92}, "stiff_vibrations_per_cm": [4095], "bonded_neighbours_Å": {"F143": "H144 0.92", "H144": "F143 0.92"}, "bader_charges_e": {"F143": -0.72, "H144": 0.72}, "homo_lumo_gap_eV": {"r²SCAN+rVV10": 9.73, "HSE06-D3(BJ)": 10.74}}, {"state": "the adsorbed complex", "is": "a minimum off the path, the lowest that was found with the gas whole, which may lie at another site", "energy_eV": -0.74, "lengths_Å": {"F143–H144": 0.96, "H144–F141": 1.52, "F143–H142": 1.78}, "stiff_vibrations_per_cm": [3260, 3475], "bonded_neighbours_Å": {"F141": "Al134 1.70", "H142": "O121 0.98", "F143": "H144 0.96", "H144": "F143 0.96"}, "bader_charges_e": {"F141": -0.87, "H142": 0.65, "F143": -0.78, "H144": 0.75, "sum over the atoms from the gas": -0.03}, "gap_eV": {"r²SCAN+rVV10": 5.3, "HSE06-D3(BJ)": 6.17}, "dipole_e_Å": -0.29}, {"state": "the path's start", "is": "a minimum", "energy_eV": -0.45, "lengths_Å": {"Al134–F143": 3.24, "F143–H144": 0.97, "O128–H144": 1.54}, "other_bonds_since_the_reactants": "O88–Al137 and O96–Al137 formed"}, {"state": "the saddle", "is": "a saddle", "energy_eV": -0.21, "lengths_Å": {"Al134–F143": 1.94, "F143–H144": 1.26, "O128–H144": 1.11}, "angles_deg": {"H144–F143–Al134": 106}, "imaginary_wavenumber_per_cm": 91, "stiff_vibrations_per_cm": [1355, 1705, 3685], "bonded_neighbours_Å": {"O128": "H144 1.11, Al137 1.78, Al109 1.86, Al100 1.97", "Al134": "F141 1.67, F143 1.94, O113 1.76, O132 1.81, O121 2.04", "F143": "H144 1.26, Al134 1.94", "H144": "O128 1.11, F143 1.26"}, "bader_charges_e": {"O128": -1.62, "Al134": 2.61, "F143": -0.83, "H144": 0.68, "sum over the atoms from the gas": -0.14}, "gap_eV": {"r²SCAN+rVV10": 4.57, "HSE06-D3(BJ)": 5.49}, "dipole_e_Å": -0.82, "other_bonds_since_the_reactants": "O81–Al137, O88–Al137 and O96–Al137 formed"}, {"state": "the path's end", "is": "a minimum", "energy_eV": -0.44, "lengths_Å": {"Al134–F143": 1.73, "F143–H144": 2.62, "O128–H144": 0.96}, "stiff_vibrations_per_cm": [3323, 3778], "bonded_neighbours_Å": {"O128": "H144 0.96, Al137 1.83, Al109 1.88, Al100 2.04", "Al134": "F141 1.68, F143 1.73, O113 1.77, O132 1.77", "F143": "Al134 1.73", "H144": "O128 0.96"}, "bader_charges_e": {"O128": -1.52, "Al134": 2.61, "F143": -0.87, "H144": 0.65, "sum over the atoms from the gas": -0.23}, "gap_eV": {"r²SCAN+rVV10": 4.81, "HSE06-D3(BJ)": 5.7}, "dipole_e_Å": -0.71, "other_bonds_since_the_reactants": "O81–Al137, O88–Al137 and O96–Al137 formed, and O121–Al134 parted"}]}, "structures": {"about": "Positions in Å of the reacting groups and the atoms that hold them, with the vacuum along +z. The minima and saddles are r²SCAN+rVV10's. The slab is periodic in its plane, so two bonded atoms may be printed a cell apart.", "the path's start": "Al100 1.81 5.19 11.37; Al109 3.54 3.09 11.79; O113 2.40 2.01 12.59; O121 0.62 4.16 12.73; O128 3.17 4.67 12.61; O132 -0.38 1.53 12.57; Al134 0.89 2.39 13.33; Al137 4.53 5.70 12.29; F141 0.82 2.45 14.98; F143 2.02 5.06 14.79; H144 2.60 4.93 14.02", "the saddle": "Al100 1.77 5.17 11.36; Al109 3.56 3.03 11.75; O113 2.42 1.99 12.57; O121 0.59 4.18 12.65; O128 3.18 4.62 12.63; O132 -0.30 1.61 12.56; Al134 1.00 2.39 13.53; Al137 4.53 5.70 12.18; F141 0.62 1.73 15.02; F143 2.04 3.72 14.48; H144 2.74 4.30 13.60", "the path's end": "Al100 1.73 5.19 11.38; Al109 3.52 3.01 11.79; O113 2.44 1.94 12.63; O121 0.64 4.30 12.51; O128 3.23 4.65 12.66; O132 -0.32 1.49 12.66; Al134 1.08 1.70 13.73; Al137 4.58 5.72 12.05; F141 1.20 0.58 14.98; F143 1.05 3.17 14.64; H144 2.91 4.67 13.57"}, "notes_on_the_results": {"doubts": ["One of the potential's lowest adsorbed complexes reacted as DFT relaxed it, by this step or another, so there may be a way with no barrier."]}, "run_times": ["search for the lowest product with the learned potential PET-MAD and D3(BJ), 2 runs (142 to 144 atoms): 364 to 439 s each on 16 vCPUs (AMD EPYC, Intel Xeon).", "r²SCAN+rVV10 relaxation, with the learned potential PET-MAD choosing the steps, 10 runs (140 to 144 atoms): 38 to 249 s each on 16 vCPUs (AMD EPYC, Intel Xeon).", "r²SCAN+rVV10 single point, with a search for lower electronic states, 13 runs (140 to 144 atoms): 39 to 156 s each on 16 vCPUs (AMD EPYC, Intel Xeon).", "r²SCAN+rVV10 relaxation of a molecule in the DFT code, with the learned potential PET-MAD choosing the steps (2 atoms): 11 s on 8 vCPUs (AMD EPYC).", "r²SCAN+rVV10 single point of a molecule in the DFT code, with a search for lower electronic states (2 atoms): 17 s on 8 vCPUs (AMD EPYC).", "relaxations with the learned potential PET-MAD and D3(BJ) (142 atoms): 349 s on 8 vCPUs (AMD EPYC).", "search for the step's paths with the learned potential PET-MAD and D3(BJ) (144 atoms): 4,281 s on 16 vCPUs (AMD EPYC).", "starts for a second search with the learned potential PET-MAD and D3(BJ) (144 atoms): 399 s on 8 vCPUs (AMD EPYC).", "searches for saddles and their ends with a learned potential, and not DFT (144 atoms): 97 s on one shared H100.", "single points on a second search's paths with the learned potential PET-MAD and D3(BJ) (144 atoms): 158 s on 4 vCPUs (AMD EPYC).", "r²SCAN+rVV10 search for saddles and their ends in the DFT code, with the learned potential PET-MAD choosing the steps (144 atoms): 704 s on 16 vCPUs (AMD EPYC).", "rev-vdW-DF2 single point, with a search for lower electronic states, 2 runs (142 to 144 atoms): 44 to 55 s each on 16 vCPUs (AMD EPYC, Intel Xeon).", "RPBE single point, with a search for lower electronic states, 2 runs (142 to 144 atoms): 43 to 112 s each on 16 vCPUs (Intel Xeon).", "HSE06-D3(BJ) single point, with a search for lower electronic states (144 atoms): 177 s on 16 vCPUs (AMD EPYC).", "ωB97M-V single point, with a search for lower electronic states (144 atoms): 951 s on 16 vCPUs (Intel Xeon).", "rev-vdW-DF2 single point of a molecule in the DFT code, with a search for lower electronic states (2 atoms): 9 s on 8 vCPUs (AMD EPYC).", "RPBE single point of a molecule in the DFT code, with a search for lower electronic states (2 atoms): 6 s on 8 vCPUs (AMD EPYC).", "HSE06-D3(BJ) single point of a molecule in the DFT code, with a search for lower electronic states (2 atoms): 12 s on 8 vCPUs (AMD EPYC).", "ωB97M-V single point of a molecule in the DFT code, with a search for lower electronic states (2 atoms): 30 s on 8 vCPUs (AMD EPYC).", "HSE06-D3(BJ) single point, with a search for lower electronic states (142 atoms): 16 s on one H200.", "ωB97M-V single point, with a search for lower electronic states (142 atoms): 27 s on one H200.", "rev-vdW-DF2 single points on 3 structures in the DFT code, with a search for lower electronic states (144 atoms): 113 s on 16 vCPUs (AMD EPYC).", "RPBE single points on 3 structures in the DFT code, with a search for lower electronic states (144 atoms): 78 s on 16 vCPUs (AMD EPYC).", "HSE06-D3(BJ) single points on 3 structures in the DFT code, with a search for lower electronic states (144 atoms): 41 s on one H200.", "ωB97M-V single points on 3 structures in the DFT code, with a search for lower electronic states (144 atoms): 80 s on one H200.", "r²SCAN+rVV10 force constants by finite differences in the DFT code, 4 runs (142 to 144 atoms): 464 to 1,239 s each on 16 vCPUs (AMD EPYC, Intel Xeon).", "r²SCAN+rVV10 force constants by finite differences in the DFT code (2 atoms): 25 s on 8 vCPUs (AMD EPYC)."]}